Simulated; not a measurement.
{"formula": "YMnFeB2", "space_group": "I-4m2", "property": "electric field gradients and quadrupole couplings", "method": {"name": "r²SCAN", "program": "dft", "known_error": "In our tests on 74 crystals, none a known magnet or with a U, 83 quadrupole couplings lay typically 10% from the measured ones, but small ones can be far off, and in four salts with nearly degenerate d orbitals Fe's Mössbauer splittings were mostly 1.6 to 3 times too large."}, "notes": ["The gradients are for atoms at rest. Vzz is the tensor's principal value of largest size. A coupling is the size of eQVzz/h, for the isotope's tabulated quadrupole moment Q (Stone, IAEA, INDC(NDS)-0833, 2021).", "The gradients are those of the magnetic state, whose order, uneven filling of the orbitals or slight distortion can give a site a gradient or an asymmetry that the structure's symmetry forbids. Where it makes a site's atoms differ, the largest is given. An NQR line leaves out the hyperfine field of that order, which would split it.", "The remaining notes are on the crystal's structure and ground state.", "r²SCAN puts the magnetic metals Cr, Fe and Co too low in energy beside many of their compounds, so one that has been made can seem unstable, most of all where that element is among its competing phases.", "r²SCAN can give a metal moments that are too large, or that the real one lacks, and can choose the wrong order."], "caution": "Some of these results are doubtful; see the notes after them.", "values": {"sites": {"Y": {"Vzz_1e21_V_per_m2": -7.63, "asymmetry": 0.0}, "Mn": {"Vzz_1e21_V_per_m2": 3.32, "asymmetry": 0.0, "isotope": "55Mn", "quadrupole_coupling_size_MHz": 26.5, "highest_NQR_line_MHz": 7.95}, "Fe": {"Vzz_1e21_V_per_m2": 2.45, "asymmetry": 0.0}, "B": {"Vzz_1e21_V_per_m2": 1.0, "asymmetry": 0.27, "Vzz_axis": "along c", "isotope": "11B", "quadrupole_coupling_size_MHz": 0.985, "highest_NQR_line_MHz": 0.499}}}, "structure": {"cell": {"a": 3.517, "c": 9.968}, "sites": [["Y", "2a", 0, 0, 0], ["Mn", "2c", 0, 0.5, 0.25], ["Fe", "2d", 0, 0.5, 0.75], ["B", "4e", 0, 0, 0.3631]], "relaxed_in": "r²SCAN", "starting_structure": "a calculated one from the Alexandria database"}, "ground_state": {"method": "r²SCAN", "program": "dft", "energy_above_hull_meV_per_atom": 58, "magnetic_order": "antiferromagnetic", "kind_of_order_is_decided_in_this_method": false}, "notes_on_the_results": {"notes": ["By Löwdin's projections, B's p orbital along the axis of Vzz holds 0.83 electrons, and the two across it 0.97 each on average. These counts move charge from anions to cations, so they compare only between sites with like neighbours, and to about 0.03 electron. In our tests an imbalance of under 0.2 electron followed the gradient poorly.", "At Y, Mn and Fe, a coarser mesh of k-points may change the gradient by up to a quarter, or by 0.04 × 10²¹ V/m² where it is small.", "The remaining notes are on the crystal's structure and ground state.", "The magnetic order is undecided, since the lowest states are too close to rank with confidence."]}, "run_times": {"this_property": ["r²SCAN single point with electric field gradients, 2 runs (10 atoms, spin-polarised): 67 s (1,568 k-points) and 97 s (3,240 k-points) on 16 vCPUs (AMD EPYC).", "r²SCAN single point (10 atoms, 784 k-points, spin-polarised): 45 s on 16 vCPUs (AMD EPYC).", "Together these used 56 vCPU-minutes."]}}